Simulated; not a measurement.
{"formula": "ZnIn2Sn", "space_group": "P4/mmm", "property": "plasma frequency and Fermi velocity", "method": {"name": "r²SCAN", "program": "The DFT code and BoltzTraP2 26.3.1", "known_error": "In our tests on 28 metals, its plasma frequencies missed the measured ones by 13% in the median and were mostly too high, most of all in the magnets Fe and FeSn, at 1.7 and 2.6 times the measured."}, "notes": ["BoltzTraP2 interpolated the bands from 3480 irreducible k-points. The sums over the Fermi surface are at 300 K, without spin–orbit coupling. The plasma frequency is Drude's, unscreened. All electrons are taken to have one mean free path λ, which isn't calculated. Correlations that make electrons heavier are left out.", "The remaining notes are on the crystal's structure and ground state.", "r²SCAN puts grey tin, the reference for Sn, about 0.1 eV per atom too far below white tin, the metal (against the real difference in Mehl et al., arXiv:2010.07168). So a metal's formation energy can be about 0.1 eV too high for each Sn atom, as our fit to measured intermetallics also finds, with a wide scatter. That changes its energy above the hull only where elemental Sn is a competing phase."], "structure": {"cell": {"a": 3.288, "c": 8.725}, "sites": [["Zn", "1a", 0, 0, 0], ["In", "2h", 0.5, 0.5, 0.2171], ["Sn", "1b", 0, 0, 0.5]], "relaxed_in": "r²SCAN", "starting_structure": "a calculated one from the Alexandria database"}, "values": {"plasma_frequency_eV": 10.25, "rms_fermi_velocity_1e5_m_per_s": 15.1, "resistivity_times_mean_free_path_1e-16_ohm_m2": 7.4, "lowest_plasma_frequency_eV": 9.28, "highest_plasma_frequency_eV": 10.7, "resistivity_times_mean_free_path_along_best_axis_1e-16_ohm_m2": 6.77, "resistivity_times_mean_free_path_along_worst_axis_1e-16_ohm_m2": 9.09}, "ground_state": {"method": "r²SCAN", "program": "dft", "energy_above_hull_meV_per_atom": 141, "magnetic_order": "none"}, "notes_on_the_results": {"notes": ["The plasma frequency is 10.70 eV in the ab plane and 9.28 along c, with a root mean square of 10.25. On their own k-mesh, these sums have 0.42 states per eV and atom at the Fermi level.", "The resistivity times λ is 6.77 × 10⁻¹⁶ Ω m² in the ab plane and 9.09 along c, with a harmonic mean of 7.40."]}, "run_times": {"this_property": ["r²SCAN single point with band energies, 7 runs (4 atoms, 432 k-points): from 8 s (bands at 90 k-points) to 17 s (bands at 320 k-points) on 4 vCPUs (AMD EPYC), summing to 87 s.", "r²SCAN single point with band energies, 3 runs (4 atoms, 432 k-points): from 10 s (bands at 1,320 k-points) to 12 s (bands at 1,740 k-points) on 16 vCPUs (AMD EPYC), summing to 33 s.", "BoltzTraP2, band interpolation and Boltzmann transport, 4 runs (4 atoms, 6 bands): from 13 s (90 irreducible k-points) to 27 s (1,320 irreducible k-points) on 4 vCPUs (AMD EPYC), summing to 68 s.", "BoltzTraP2, band interpolation and Boltzmann transport (4 atoms, 6 bands, 3,480 irreducible k-points): 77 s on 32 vCPUs (AMD EPYC).", "Together these used 60 vCPU-minutes."]}}